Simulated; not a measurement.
{"material": "amorphous SiO₂/largely crystalline HfO₂ with an oxide layer of 75% Ag and 25% C", "family": "dipole layers between amorphous silica and largely crystalline hafnia", "design": {"dopant": "C", "codopant": "Ag", "share": 75}, "added_cations_1e14_per_cm2": {"Ag": 5.44, "C": 1.81}, "method": "Learned potentials made this structure. NEP89 quenched the two films, and PET-MAD relaxed them, and then, with every mass set to 25 u, melted the middle of the stack at 5000 K, held it at 3200 K for 4.5 ps, cooled it to 1400 K in 9 ps and then to 100 K, and relaxed it. r²SCAN at 500 eV (PAW, Γ point, dipole correction) then relaxed it for up to 12 steps, towards 0.12 eV/Å. Atoms tagged 0 stayed where the potentials put them, and those tagged 2 moved as one body. The undoped stacks' and crystalline oxides' values were calculated beforehand in the DFT code, with the same PAW files. A threshold shift is the vacuum step of a blank, which is the same stack with a layer of HfO₂, less this stack's. In trials with C alone, no chain of bonds joined the silica to the hafnia in 12 of 16 cells. The shift of such a cell is that of two separate faces with the oxide between them, and not of a bonded gate stack. About half of the carbon was free CO₂.", "check_against_measurements": "This method missed its check: for six elements, differences between mean shifts were 0.32 V off, where 0.25 was allowed and predicting no change gives 0.44. That supports a large change's direction, and not its size. The other quantities are unchecked. No measured shift was compared for Ag. No measured shift was compared for C.", "limits": "There is no silicon channel, gate metal or fixed charge, and the layer was put at the interface by hand. The potentials have no explicit long-range electrostatics. PET-MAD's energies favour large dipoles more than r²SCAN's do, so it probably exaggerates differences between layers. The slab's free faces can set its gap. The melt's height is fixed by an assumed volume for each oxide, which the added thickness mostly repeats.", "note": "This is one small glass. Its step scatters from glass to glass by 0.6 to 1.2 V, depending on the layer, so only the mean of many is a prediction. A state's shares are as the DFT code divides it among the atoms, and another division would give other shares.", "zero_of_the_shifts": "The blank only adds HfO₂ to HfO₂, which should shift nothing, yet its vacuum step lies 0.26 ± 0.05 V from that of the stack with no layer, for an unknown cause. So the zero of these shifts is unsure by about that much, and those from the blank were mostly more negative than the measured ones.", "threshold_shift_of_all_cells_V": {"mean": -0.906, "standard_error": 0.093, "cells": 125, "mean_from_the_stack_with_no_layer": -0.631}, "r2SCAN": {"vacuum_step_hafnia_less_silica_eV": -1.785, "slab_gap_eV": 2.454, "highest_filled_state_shares": {"Si": 0.01, "O": 0.41, "Hf": 0.01, "Ag": 0.55, "C": 0.01}, "lowest_empty_state_shares": {"Si": 0.0, "O": 0.47, "Hf": 0.51, "Ag": 0.02, "C": 0.0}, "threshold_shift_V": 0.001, "largest_force_left_eV_per_angstrom": 1.171, "dopants": {"Ag": {"effective_coordination_number": 2.68, "oxygen_bond_angstrom": 2.23, "share_of_its_oxygens_on_Si": 0.38, "share_of_its_oxygens_on_Hf": 0.54}, "C": {"effective_coordination_number": 2.89, "oxygen_bond_angstrom": 1.286, "share_of_its_oxygens_on_Si": 0.17, "share_of_its_oxygens_on_Hf": 0.5}}, "Si_O_Si_bridges": 44, "oxygens_on_one_Si": 8, "O_O_bonds": 0}, "structure_from_the_learned_potentials": {"cell_angstrom": [10.5, 10.5, 29.0], "elements": "Si Si Si O O Si O Si O O O O O Si O Si O Si O O O Si O O Si O O O O O Si Si Si O Si Si O Si O O O O Si O Si O O O O O Si Si O O O Si Si O O O Si O O Si O O O O O O O O O O Hf O Hf Hf Hf O O Hf O O O O O O Hf Hf O Hf Hf O O Hf Hf O O Hf Hf Hf O O O Hf O Hf O Hf Hf O O O O O Hf O O Hf O O O O O O O O O O Hf O O O O O Hf O O Hf O O O Hf Ag O O O Ag C O C Ag Ag Ag O O O Ag", "tags": "011111111000010101011101111100100011001111100111110000000001000010010111211122221121122112212122121221212111221211121122111121211211222121222221111111111111111", "positions_angstrom": [[6.223, 4.49, 6.525], [5.928, 4.221, 9.574], [8.349, 2.67, 10.605], [3.676, 2.632, 12.192], [6.013, 9.155, 13.185], [1.302, 5.676, 10.591], [1.074, 4.913, 9.182], [9.389, 7.216, 11.434], [10.34, 5.89, 11.288], [4.187, 0.811, 5.875], [7.568, 8.087, 5.976], [6.368, 3.982, 8.053], [7.666, 4.291, 5.777], [5.005, 5.182, 13.883], [9.73, 7.758, 7.458], [4.393, 1.201, 12.023], [4.166, 2.169, 8.069], [6.88, 10.265, 12.377], [9.373, 4.705, 7.712], [8.718, 2.476, 12.183], [3.531, 0.286, 13.012], [2.748, 9.403, 13.384], [4.89, 8.663, 6.33], [1.111, 9.381, 13.605], [5.154, 7.863, 12.703], [6.091, 5.762, 9.736], [8.098, 7.18, 10.461], [6.873, 9.934, 10.763], [3.679, 10.112, 8.168], [10.27, 10.38, 7.185], [7.416, 0.022, 9.359], [9.988, 9.17, 8.199], [6.169, 7.696, 6.785], [6.127, 0.39, 8.35], [6.561, 7.246, 9.944], [3.752, 4.066, 11.461], [9.416, 6.224, 5.428], [9.2, 7.764, 5.923], [9.62, 3.448, 10.018], [2.282, 4.729, 11.461], [3.551, 8.1, 12.801], [10.322, 8.482, 11.018], [1.336, 8.609, 10.368], [8.571, 9.499, 8.876], [10.389, 3.931, 8.724], [5.551, 7.697, 11.135], [8.24, 1.369, 9.686], [6.942, 3.434, 10.562], [1.979, 7.11, 10.326], [8.364, 10.277, 12.956], [9.216, 4.729, 6.082], [3.746, 9.859, 6.548], [6.428, 7.874, 8.409], [5.076, 3.48, 5.92], [2.205, 9.547, 6.008], [0.645, 10.102, 5.852], [0.906, 2.618, 6.182], [0.977, 9.071, 8.819], [0.717, 1.18, 5.38], [4.398, 3.877, 9.984], [3.995, 2.358, 6.449], [5.842, 6.102, 6.487], [2.51, 2.918, 6.057], [4.596, 0.791, 8.831], [4.382, 0.882, 10.414], [0.59, 2.769, 7.802], [10.373, 3.712, 5.506], [2.193, 9.663, 11.16], [10.183, 8.895, 5.157], [5.539, 6.723, 13.806], [5.964, 1.137, 12.489], [3.56, 4.972, 14.597], [9.751, 4.787, 22.021], [4.791, 8.701, 19.682], [9.865, 7.127, 19.728], [2.131, 3.292, 19.345], [1.002, 0.652, 22.314], [6.251, 8.56, 23.411], [2.747, 3.314, 23.413], [6.251, 10.034, 22.022], [6.514, 6.416, 18.154], [0.243, 3.157, 20.16], [6.25, 2.062, 21.828], [9.579, 6.282, 17.984], [9.391, 3.564, 18.963], [4.499, 2.017, 23.786], [1.001, 2.022, 23.786], [4.539, 5.927, 20.22], [6.281, 1.668, 19.557], [9.751, 3.316, 23.413], [2.752, 10.037, 22.028], [7.802, 4.869, 18.378], [6.248, 3.312, 23.413], [9.012, 7.451, 12.971], [1.001, 7.27, 23.787], [9.754, 8.564, 23.415], [3.176, 1.616, 18.556], [2.751, 2.064, 21.828], [5.128, 1.484, 17.783], [4.5, 0.65, 22.313], [4.498, 5.898, 22.306], [9.576, 10.261, 19.348], [6.254, 7.31, 21.824], [8.199, 0.245, 17.654], [7.997, 2.017, 23.784], [9.676, 9.079, 13.942], [2.503, 7.184, 18.606], [2.822, 8.726, 19.775], [8.002, 7.267, 23.78], [1.0, 5.903, 22.31], [6.39, 7.514, 19.704], [0.997, 4.464, 23.84], [8.179, 4.753, 16.427], [0.521, 1.116, 19.993], [6.545, 3.485, 19.049], [4.499, 4.458, 23.834], [2.894, 5.327, 19.337], [0.523, 8.783, 19.786], [9.757, 2.066, 21.83], [2.752, 8.562, 23.413], [3.496, 4.802, 17.554], [10.285, 10.267, 17.36], [4.467, 1.139, 20.195], [7.994, 0.767, 20.202], [7.999, 4.46, 23.836], [8.086, 6.015, 20.214], [9.753, 10.037, 22.026], [2.568, 2.19, 16.695], [0.89, 5.584, 20.201], [6.25, 4.784, 22.021], [9.696, 5.972, 16.058], [9.734, 7.816, 15.475], [4.502, 7.265, 23.78], [2.75, 7.314, 21.826], [9.761, 7.316, 21.827], [8.97, 10.455, 15.545], [8.0, 5.899, 22.309], [8.32, 8.545, 19.55], [2.748, 4.786, 22.025], [8.001, 0.648, 22.313], [4.503, 9.707, 23.838], [7.999, 9.709, 23.839], [1.003, 9.712, 23.843], [2.568, 4.089, 16.025], [2.89, 7.883, 16.566], [0.876, 5.009, 15.98], [10.029, 2.899, 13.918], [2.61, 10.258, 18.582], [4.658, 0.106, 16.033], [9.113, 10.494, 16.782], [0.411, 1.863, 12.162], [9.986, 2.401, 12.764], [5.661, 2.916, 16.245], [1.377, 1.088, 10.307], [1.6, 0.083, 16.024], [4.809, 4.937, 12.286], [3.223, 9.326, 15.022], [6.01, 4.166, 14.6], [8.033, 3.619, 14.321]]}, "structure_after_r2SCAN": {"cell_angstrom": [10.5, 10.5, 29.0], "elements": "Si Si Si O O Si O Si O O O O O Si O Si O Si O O O Si O O Si O O O O O Si Si Si O Si Si O Si O O O O Si O Si O O O O O Si Si O O O Si Si O O O Si O O Si O O O O O O O O O O Hf O Hf Hf Hf O O Hf O O O O O O Hf Hf O Hf Hf O O Hf Hf O O Hf Hf Hf O O O Hf O Hf O Hf Hf O O O O O Hf O O Hf O O O O O O O O O O Hf O O O O O Hf O O Hf O O O Hf Ag O O O Ag C O C Ag Ag Ag O O O Ag", "tags": "011111111000010101011101111100100011001111100111110000000001000010010111211122221121122112212122121221212111221211121122111121211211222121222221111111111111111", "positions_angstrom": [[6.223, 4.49, 6.525], [5.961, 4.277, 9.564], [8.32, 2.688, 10.633], [3.783, 2.848, 12.115], [5.929, 9.26, 13.069], [1.208, 5.721, 10.611], [1.011, 4.972, 9.193], [9.384, 7.318, 11.591], [10.268, 5.96, 11.347], [4.187, 0.811, 5.875], [7.568, 8.087, 5.976], [6.368, 3.982, 8.053], [7.666, 4.291, 5.777], [4.992, 5.34, 13.689], [9.73, 7.758, 7.458], [4.405, 1.385, 11.953], [4.166, 2.169, 8.069], [6.774, 10.341, 12.241], [9.373, 4.705, 7.712], [8.711, 2.665, 12.225], [3.454, 0.499, 12.852], [2.701, 9.576, 13.15], [4.89, 8.663, 6.33], [1.093, 9.611, 13.54], [5.088, 7.952, 12.611], [6.451, 5.744, 9.81], [8.037, 7.413, 10.717], [6.735, 9.934, 10.66], [3.679, 10.112, 8.168], [10.27, 10.38, 7.185], [7.416, 0.038, 9.335], [9.988, 9.17, 8.199], [6.169, 7.696, 6.785], [6.127, 0.39, 8.35], [6.578, 7.308, 9.974], [3.724, 4.254, 11.343], [9.416, 6.224, 5.428], [9.2, 7.764, 5.923], [9.583, 3.454, 10.002], [2.19, 4.743, 11.433], [3.499, 8.189, 12.751], [10.323, 8.56, 11.11], [1.305, 8.644, 10.387], [8.571, 9.499, 8.876], [10.389, 3.931, 8.724], [5.421, 7.72, 11.027], [8.265, 1.331, 9.785], [6.852, 3.335, 10.538], [1.913, 7.142, 10.359], [8.281, 10.389, 12.708], [9.216, 4.729, 6.082], [3.746, 9.859, 6.548], [6.428, 7.874, 8.409], [5.076, 3.48, 5.92], [2.205, 9.547, 6.008], [0.645, 10.102, 5.852], [0.906, 2.618, 6.182], [0.977, 9.071, 8.819], [0.717, 1.18, 5.38], [4.37, 4.11, 9.862], [3.995, 2.358, 6.449], [5.842, 6.102, 6.487], [2.51, 2.918, 6.057], [4.596, 0.791, 8.831], [4.311, 0.975, 10.38], [0.59, 2.769, 7.802], [10.373, 3.712, 5.506], [2.175, 9.682, 11.211], [10.183, 8.895, 5.157], [5.582, 6.855, 13.717], [5.962, 1.253, 12.39], [3.532, 5.175, 14.385], [9.367, 5.614, 21.65], [4.416, 9.454, 19.322], [9.483, 7.887, 19.283], [1.741, 4.048, 19.02], [0.618, 1.479, 21.943], [5.867, 9.388, 23.04], [2.363, 4.141, 23.043], [5.867, 10.861, 21.651], [6.141, 7.205, 17.777], [-0.16, 3.99, 19.804], [5.866, 2.889, 21.458], [9.241, 6.946, 17.582], [9.012, 4.302, 18.573], [4.115, 2.844, 23.416], [0.617, 2.849, 23.416], [4.137, 6.688, 19.865], [5.916, 2.478, 19.216], [9.366, 4.143, 23.043], [2.368, 10.864, 21.657], [7.442, 5.675, 17.939], [5.864, 4.14, 23.042], [9.17, 7.561, 13.193], [0.617, 8.097, 23.416], [9.37, 9.392, 23.044], [2.78, 2.343, 18.275], [2.367, 2.892, 21.457], [4.758, 2.082, 17.517], [4.116, 1.477, 21.942], [4.114, 6.726, 21.936], [9.278, 11.056, 18.967], [5.87, 8.138, 21.454], [8.138, 1.07, 17.128], [7.612, 2.845, 23.414], [9.666, 9.568, 13.846], [2.017, 7.912, 18.364], [2.442, 9.463, 19.476], [7.618, 8.094, 23.409], [0.616, 6.731, 21.94], [6.057, 8.324, 19.306], [0.613, 5.291, 23.469], [7.769, 5.567, 15.992], [0.175, 1.909, 19.692], [6.199, 4.264, 18.642], [4.115, 5.286, 23.464], [2.494, 6.056, 18.997], [0.129, 9.551, 19.444], [9.373, 2.894, 21.459], [2.367, 9.39, 23.042], [3.013, 5.567, 17.196], [10.253, 11.116, 17.065], [4.09, 1.973, 19.882], [7.631, 1.549, 19.799], [7.615, 5.287, 23.465], [7.713, 6.808, 19.836], [9.369, 10.864, 21.656], [2.18, 2.879, 16.408], [0.474, 6.316, 19.848], [5.866, 5.611, 21.65], [9.327, 6.717, 15.54], [9.392, 8.65, 15.513], [4.118, 8.092, 23.409], [2.365, 8.141, 21.456], [9.377, 8.143, 21.457], [9.156, 11.28, 15.122], [7.615, 6.726, 21.938], [7.961, 9.329, 19.11], [2.364, 5.614, 21.654], [7.616, 1.476, 21.943], [4.119, 10.534, 23.467], [7.615, 10.536, 23.468], [0.619, 10.54, 23.473], [2.169, 4.735, 15.677], [2.509, 8.493, 16.381], [0.519, 5.761, 15.487], [10.178, 3.286, 13.786], [2.238, 11.006, 18.326], [4.363, 0.527, 15.921], [9.16, 11.324, 16.38], [0.29, 1.744, 12.249], [9.988, 2.572, 12.758], [5.447, 3.141, 15.841], [1.506, 1.238, 10.455], [1.605, 0.861, 15.398], [4.711, 5.252, 12.089], [3.216, 9.611, 14.801], [5.987, 4.207, 14.188], [8.169, 3.917, 14.437]]}, "run_times": ["melt and quench of 2 cells with the learned potential PET-MAD, 64 runs (159 atoms): 2,135 to 7,452 s each on 4 vCPUs (AMD EPYC, Intel Xeon).", "r²SCAN relaxation, 126 runs (159 atoms): 114 to 886 s each on 16 vCPUs (AMD EPYC, Intel Xeon).", "HSE06 single point, 4 runs (159 atoms): 567 to 666 s each on 16 vCPUs (AMD EPYC, Intel Xeon)."]}